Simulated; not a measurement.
{"formula": "Li2Mg2RuPdSn2", "space_group": "P-4m2", "property": "optical response and colour of a metal", "method": {"name": "r²SCAN", "program": "dft", "known_error": "In our tests on 21 metals, its reflectance near 633 nm missed the measured one by 4 percentage points in the median, but by 19 to 28 in copper, TiN and AuAl₂, and in an earlier test by 38 in VN."}, "notes": ["The spectrum is that of independent particles, without local fields or spin–orbit coupling. The free electrons' damping isn't calculated, but taken as 0.1 eV. The transitions between bands are smeared by 0.1 eV, and their lifetimes, which would smooth peaks and dips, are left out.", "A reflectance is a flat surface's at normal incidence, and the colour is that of its mirror reflection in daylight. They and ε are means over polarisations. The film is free-standing and has that mean ε, and the sunlight is AM1.5G. The sphere is far smaller than the wavelength, and a value for a range is a mean over photon energy. The dip is the lowest clear local minimum from 390 to 750 nm, and its place is only rough.", "The lowest plasmon is taken as the first energy at which ε₁ rises through zero with an ε₂ under 2, or under 5 if that zero is sharp. The strongest peak of energy loss can lie far higher. Over 8 eV ε₁ often grazes zero, so the plasmon can be many eV wide, and another zero could have counted. Its energy hasn't been tested against measurement."], "values": {"unscreened_plasma_energy_of_free_electrons_eV": 5.07, "least_unscreened_plasma_energy_over_polarisations_eV": 4.41, "polarisation_of_plasmon_and_onset": "across c", "lowest_plasmon_eV": 15.46, "interband_onset_eV": null, "reflectance_percent": {"450 nm": 33, "550 nm": 42, "633 nm": 57, "650 nm": 59}, "permittivity_at_633_nm": {"ε1": -4.4, "ε2": 7.7}, "dip_in_reflectance": {"wavelength_nm": 480, "reflectance_percent": 31}, "interband_ε2": {"0.5 eV": 95, "0.75 eV": 35, "1 eV": 23, "1.25 eV": 13, "1.5 eV": 9.0, "2 eV": 7.3, "3 eV": 9.0, "5 eV": 7.8}, "plasmonic_quality_−ε1/ε2_at_633_nm": 0.57, "colour_CIELAB": {"L*": 72, "a*": 10, "b*": 13, "C*": 17}, "sunlight_absorbed_by_an_opaque_piece_percent": 37, "daylight_through_a_10_nm_film_percent": 50, "width_of_hyperbolic_range_eV": 0.0, "absorption_of_a_small_sphere_in_water_um2_per_um3": {"400 to 700 nm": 27, "700 to 1350 nm": 6.4}, "mean_interband_ε2_from_800_to_2500_nm": 29}, "structure": {"cell": {"a": 4.535, "c": 6.435}, "sites": [["Li", "1a", 0, 0, 0], ["Li", "1c", 0.5, 0.5, 0.5], ["Mg", "2g", 0, 0.5, 0.2501], ["Ru", "1b", 0.5, 0.5, 0], ["Pd", "1d", 0, 0, 0.5], ["Sn", "2g", 0, 0.5, 0.7615]], "relaxed_in": "r²SCAN", "starting_structure": "a calculated one from the Open Quantum Materials Database"}, "ground_state": {"method": "r²SCAN", "program": "dft", "energy_above_hull_meV_per_atom": 12, "magnetic_order": "none"}, "notes_on_the_results": {"notes": ["The free electrons' plasma energy is 5.07 eV (5.4 across c and 4.4 along c). The plasmon is given for light polarised across c, where the crystal conducts best. That polarisation's ε₁ first rises through zero at 2.37 eV, but with an ε₂ of 5.2 that is too damped to count as a plasmon. The lowest zero that is sharp, or has little loss, is the plasmon at 15.46 eV.", "Up to 8 eV, the mean ε₂ of the transitions between bands has a local peak of 10 at 3.2 eV. For light polarised across c, the ε₂ of the transitions between bands is already over 1 at 0.3 eV, the lowest energy that is looked at, so no onset is given. A clear window, in which it stays under 1 just above the plasmon, is looked for only where the plasmon lies under 5 eV.", "At 633 nm, by axis, ε is −5.7 + 5.8i across c and −1.8 + 11i along c. Depending on the polarisation, it reflects 61% across c and 48% along c, a contrast of 13 points.", "Between 0.5 and 5 eV, a small sphere of it in water absorbs with its most prominent peak at 2.17 eV, where its cross-section for each volume is 35 μm² per μm³ and ε is −2.5 + 5.2i for the polarisation that absorbs most. By 5 eV that cross-section has risen further, to 57. The sphere's plasmon needs ε₁ near −3.5 and a small ε₂.", "From 4.45 eV to 5.29 eV, ε₁ is negative for one polarisation and positive for another, and that is the widest of several such stretches. But to count as hyperbolic it has to be larger in size than ε₂ in both, and no such range is 0.05 eV wide. Within that stretch it comes nearest at 4.66 eV, where ε is 2.1 + 8.7i across c and −2.3 + 9.5i along c."]}, "run_times": {"this_property": ["r²SCAN single point with independent-particle optics (8 atoms, 490 k-points, 245-point k-mesh for the optics, 96 bands, k·p interpolation between the k-points): 83 s on 4 vCPUs (Intel Xeon)."]}}